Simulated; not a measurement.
{"formula": "YRh2Si2", "space_group": "I4/mmm", "property": "core-level shift in X-ray photoemission", "of": {"line": "Rh 3d", "reference": "rhodium, in space group 225"}, "method": {"name": "r²SCAN without spin–orbit coupling, with a core electron lifted to the Fermi level on one atom in a supercell of 40 atoms, and the valence electrons relaxed (ΔSCF). Our own script subtracts the reference crystal's result", "program": "VASP 6.6.1", "known_error": "In our tests on 43 lines of metals it missed the measured shifts by 0.3 eV on average, and Pd's and Pt's in intermetallics were about 0.6 too high."}, "notes": ["A positive shift is a higher binding energy than the reference's. The initial-state part is from the level's depth in the ground state, and the screening part is positive where the hole is screened less well than in the reference. Satellites, vibrations and surfaces are left out.", "The level's depth is from the crystal's own cell, and the screening part from two runs of the supercell with the same settings, with the hole and without. There the hole's atom is a species of its own, and the others may have softer PAW files.", "The reference was calculated at its measured structure."], "values": {"binding_energy_from_the_fermi_level_eV": 307.62, "binding_energy_shift_eV": 0.42, "initial_state_part_eV": 0.06, "screening_part_eV": 0.37, "counted_from": "the Fermi level", "reference_counted_from": "the Fermi level"}, "structure": {"cell": {"a": 4.039, "c": 9.96}, "sites": [["Y", "2a", 0, 0, 0], ["Rh", "4d", 0, 0.5, 0.25], ["Si", "4e", 0, 0, 0.3775]], "relaxed_in": "r²SCAN", "starting_structure": "a calculated one from the Materials Project"}, "ground_state": {"method": "r²SCAN", "program": "our DFT code", "energy_above_hull_meV_per_atom": 0, "magnetic_order": "none"}, "run_times": {"this_property": ["VASP, r²SCAN ground state with its core levels, 2 runs: 19 s (1 atom, 25×25×25 k-mesh) and 36 s (5 atoms, 1,125 k-points) on 16 vCPUs (AMD EPYC).", "VASP, r²SCAN ΔSCF core-level binding energy from a ground state and a core-hole run, 2 runs: 5.4 min (40 atoms, 32 k-points) and 7.0 min (27 atoms, 4×4×4 k-mesh) on 16 vCPUs.", "Together these used 3.5 vCPU-hours.", "Its runs, timed or not, include those on its reference."]}}